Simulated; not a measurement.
{"material": "amorphous SiO₂/largely crystalline HfO₂ with an oxide layer of 50% Ac and 50% Ce, at 3.6×10¹⁴ cations/cm²", "family": "thinner and thicker dipole layers between amorphous silica and largely crystalline hafnia", "design": {"dopant": "Ce", "codopant": "Ac", "share": 50, "cations": 4}, "added_cations_1e14_per_cm2": {"Ac": 1.81, "Ce": 1.81}, "method": "Learned potentials made this structure. NEP89 quenched the two films, and PET-MAD relaxed them, and then, with every mass set to 25 u, melted the middle of the stack at 5000 K, held it at 3200 K for 4.5 ps, cooled it to 1400 K in 9 ps and then to 100 K, and relaxed it. r²SCAN at 500 eV (PAW, Γ point, dipole correction) then relaxed it for up to 12 steps, towards 0.12 eV/Å. Atoms tagged 0 stayed where the potentials put them, and those tagged 2 moved as one body. The undoped stacks' and crystalline oxides' values were calculated beforehand in the DFT code, with the same PAW files. A threshold shift is the vacuum step of a blank, which is the same stack with a layer of HfO₂, less this stack's. The blank's layer has as many cations as this one. What HSE06 adds to the blank is taken from a blank with eight. No cell was tested for whether bonds still join the silica to the hafnia.", "check_against_measurements": "At this dose the method failed its check. With La, Al and Y, mean shifts from the blank were 0.165 V off, where predicting no shift gives 0.166, though the three came out in the measured order. From the stack with no layer, which wasn't the check's zero, they were 0.05 V off. The measured values were interpolated or scaled from other doses, and the other elements and quantities are unchecked at this one. No measured shift was compared for Ac. No measured shift was compared for Ce.", "limits": "There is no silicon channel, gate metal or fixed charge, and the layer was put at the interface by hand. The potentials have no explicit long-range electrostatics. PET-MAD's energies favour large dipoles more than r²SCAN's do, so it probably exaggerates differences between layers. The slab's free faces can set its gap. The melt's height is fixed by an assumed volume for each oxide, which the added thickness mostly repeats.", "note": "This is one small glass. Its step scatters from glass to glass by 0.6 to 1.2 V, depending on the layer, so only the mean of many is a prediction. A state's shares are as the DFT code divides it among the atoms, and another division would give other shares.", "zero_of_the_shifts": "The blank only adds HfO₂ to HfO₂, which should shift nothing, yet its vacuum step lies 0.21 ± 0.05 V from that of the stack with no layer, for an unknown cause. So the zero of these shifts is unsure by about that much, and those from the blank were mostly more negative than the measured ones.", "threshold_shift_of_all_cells_V": {"mean": -0.385, "standard_error": 0.079, "cells": 124, "mean_from_the_stack_with_no_layer": -0.179}, "r2SCAN": {"vacuum_step_hafnia_less_silica_eV": -2.22, "slab_gap_eV": 0.747, "highest_filled_state_shares": {"Si": 0.04, "O": 0.94, "Hf": 0.0, "Ac": 0.01, "Ce": 0.0}, "lowest_empty_state_shares": {"Si": 0.0, "O": 0.04, "Hf": 0.0, "Ac": 0.0, "Ce": 0.96}, "threshold_shift_V": 0.414, "largest_force_left_eV_per_angstrom": 0.071, "dopants": {"Ac": {"effective_coordination_number": 4.26, "oxygen_bond_angstrom": 2.445, "share_of_its_oxygens_on_Si": 0.7, "share_of_its_oxygens_on_Hf": 0.4}, "Ce": {"effective_coordination_number": 5.3, "oxygen_bond_angstrom": 2.256, "share_of_its_oxygens_on_Si": 0.36, "share_of_its_oxygens_on_Hf": 0.73}}, "Si_O_Si_bridges": 41, "oxygens_on_one_Si": 14, "O_O_bonds": 0}, "structure_from_the_learned_potentials": {"cell_angstrom": [10.5, 10.5, 28.0], "elements": "Si O O Si O O Si O O O O O O O O O O O Si Si O Si O O O O Si Si O O Si O O Si Si O Si O Si Si O O O O Si Si O O O O O O O Si Si O O O Si Si Si O O Si O O O Si O O O Si O Hf Hf O Hf O O O Hf O O Hf O O O O O O Hf Hf Hf O O O O Hf O Hf Hf O O Hf Hf O O Hf O Hf Hf O Hf O Hf O Hf O O O O O Hf O O Hf O O O Hf O O O O O O O O O O O Hf O Hf O Ac O Ce O Ce O O O Ac O", "tags": "11011001011100100110111101100100010001010000011110010010001101101000101011122212211221222112121122221112122112222112111122112212112121122122111211111111111", "positions_angstrom": [[4.001, 2.618, 14.197], [3.706, 6.888, 9.666], [6.627, 9.704, 5.402], [9.565, 1.582, 14.845], [6.586, 6.232, 12.564], [6.718, 4.893, 7.595], [4.509, 2.993, 8.309], [5.906, 2.859, 9.096], [7.6, 8.615, 7.693], [0.983, 3.839, 13.201], [3.557, 1.154, 14.76], [5.605, 2.692, 14.012], [5.556, 5.339, 5.258], [1.045, 4.351, 5.919], [4.108, 9.635, 9.817], [8.348, 3.036, 8.259], [1.243, 9.675, 5.532], [7.202, 4.693, 10.248], [9.612, 6.165, 10.159], [0.204, 8.68, 6.309], [4.293, 8.097, 11.904], [7.163, 3.126, 13.974], [4.656, 2.113, 17.209], [8.411, 6.684, 9.183], [4.457, 6.346, 7.378], [8.156, 1.845, 14.093], [2.289, 4.136, 12.251], [7.862, 9.688, 6.478], [9.864, 2.401, 6.222], [10.117, 4.728, 9.684], [4.021, 10.445, 8.418], [7.293, 3.114, 5.81], [2.915, 6.08, 5.285], [0.589, 3.441, 9.825], [3.371, 5.82, 8.44], [4.822, 3.277, 6.729], [7.117, 3.914, 8.839], [0.205, 0.873, 13.967], [1.555, 5.878, 6.174], [7.526, 5.208, 11.767], [3.652, 4.265, 8.858], [3.831, 10.454, 5.298], [1.917, 5.953, 7.756], [3.85, 1.557, 8.508], [6.113, 4.17, 6.257], [4.611, 8.117, 10.31], [8.86, 9.099, 9.87], [7.725, 9.276, 17.412], [9.217, 0.305, 15.838], [1.891, 1.73, 6.151], [5.171, 9.845, 7.436], [1.906, 4.012, 10.7], [8.015, 0.734, 6.967], [0.844, 2.901, 6.655], [7.644, 10.446, 16.218], [9.223, 9.119, 5.8], [2.683, 10.059, 7.583], [0.941, 3.118, 8.269], [10.481, 8.836, 9.532], [7.695, 8.142, 9.212], [2.395, 0.167, 6.096], [0.264, 7.296, 10.081], [7.467, 4.114, 15.221], [8.362, 2.306, 6.788], [0.902, 9.81, 10.356], [4.749, 7.971, 5.379], [0.517, 7.113, 5.917], [4.431, 6.442, 5.764], [6.22, 8.068, 9.931], [0.293, 8.938, 7.916], [0.142, 2.164, 10.644], [5.069, 9.499, 5.837], [7.561, 6.002, 16.889], [8.649, 4.198, 16.822], [6.127, 8.989, 18.659], [3.692, 9.106, 20.922], [4.809, 7.358, 21.211], [6.174, 0.355, 22.684], [4.914, 7.341, 18.994], [3.69, 5.611, 20.923], [4.807, 0.357, 21.209], [10.138, 5.614, 16.957], [2.304, 3.903, 18.868], [7.472, 9.1, 22.312], [3.692, 2.109, 20.921], [9.935, 2.937, 15.736], [8.942, 5.604, 20.923], [6.218, 2.101, 20.725], [8.616, 0.351, 22.734], [1.811, 9.107, 13.348], [8.933, 7.485, 17.481], [2.224, 9.105, 22.316], [1.035, 5.587, 18.581], [3.368, 3.859, 22.735], [4.118, 7.433, 14.981], [5.013, 3.898, 19.033], [8.616, 3.849, 22.733], [4.806, 3.86, 21.209], [8.621, 7.353, 22.74], [7.469, 2.1, 22.31], [6.159, 2.147, 18.537], [5.432, 0.347, 19.15], [10.419, 8.848, 17.18], [2.221, 2.107, 22.311], [3.653, 7.447, 17.064], [0.925, 3.857, 22.685], [8.943, 9.1, 20.922], [1.224, 9.268, 18.6], [4.746, 9.194, 17.163], [10.06, 7.352, 21.214], [10.056, 3.852, 21.21], [0.972, 9.096, 20.732], [7.472, 5.601, 22.312], [10.423, 0.432, 19.069], [6.294, 5.663, 18.554], [3.373, 7.359, 22.742], [1.072, 2.116, 18.65], [10.211, 7.192, 19.103], [2.077, 2.213, 16.896], [7.439, 3.828, 18.354], [6.22, 9.099, 20.728], [6.18, 7.353, 22.685], [3.005, 7.485, 13.336], [10.264, 3.765, 18.876], [6.175, 3.855, 22.683], [2.221, 5.608, 22.315], [2.226, 7.436, 18.537], [0.968, 2.101, 20.727], [1.303, 6.89, 14.584], [3.379, 0.517, 16.701], [6.219, 5.602, 20.727], [6.843, 9.752, 15.033], [0.969, 5.601, 20.729], [7.583, 3.821, 12.597], [2.291, 5.526, 16.879], [3.367, 0.358, 22.734], [8.941, 2.1, 20.919], [2.464, 0.374, 18.59], [0.93, 7.352, 22.69], [0.926, 0.357, 22.684], [7.447, 7.352, 18.945], [3.619, 3.9, 17.336], [7.199, 1.277, 17.053], [10.057, 0.351, 21.21], [4.828, 5.662, 17.112], [6.696, 7.374, 14.564], [2.851, 5.56, 12.741], [0.356, 8.966, 15.019], [3.42, 3.803, 15.178], [1.19, 4.844, 15.038], [2.286, 9.252, 16.49], [3.316, 2.882, 12.689], [9.029, 7.777, 15.333], [1.512, 0.774, 11.937], [8.992, 5.961, 11.662]]}, "structure_after_r2SCAN": {"cell_angstrom": [10.5, 10.5, 28.0], "elements": "Si O O Si O O Si O O O O O O O O O O O Si Si O Si O O O O Si Si O O Si O O Si Si O Si O Si Si O O O O Si Si O O O O O O O Si Si O O O Si Si Si O O Si O O O Si O O O Si O Hf Hf O Hf O O O Hf O O Hf O O O O O O Hf Hf Hf O O O O Hf O Hf Hf O O Hf Hf O O Hf O Hf Hf O Hf O Hf O Hf O O O O O Hf O O Hf O O O Hf O O O O O O O O O O O Hf O Hf O Ac O Ce O Ce O O O Ac O", "tags": "11011001011100100110111101100100010001010000011110010010001101101000101011122212211221222112121122221112122112222112111122112212112121122122111211111111111", "positions_angstrom": [[4.022, 2.509, 13.915], [3.715, 6.89, 9.678], [6.627, 9.704, 5.402], [9.579, 1.528, 14.604], [6.528, 6.342, 12.335], [6.718, 4.893, 7.595], [4.509, 2.993, 8.309], [5.901, 2.868, 9.098], [7.6, 8.615, 7.693], [1.036, 3.57, 13.044], [3.48, 1.047, 14.406], [5.615, 2.479, 13.675], [5.556, 5.339, 5.258], [1.045, 4.351, 5.919], [4.104, 9.637, 9.817], [8.348, 3.036, 8.259], [1.243, 9.675, 5.532], [7.254, 4.634, 10.268], [9.602, 6.158, 10.142], [0.204, 8.68, 6.309], [4.337, 8.128, 11.903], [7.144, 2.962, 13.867], [4.593, 2.018, 16.801], [8.383, 6.684, 9.193], [4.457, 6.346, 7.378], [8.257, 1.773, 13.712], [2.296, 4.019, 12.08], [7.862, 9.688, 6.478], [9.864, 2.401, 6.222], [10.078, 4.728, 9.644], [4.021, 10.445, 8.418], [7.293, 3.114, 5.81], [2.915, 6.08, 5.285], [0.468, 3.39, 9.78], [3.371, 5.82, 8.44], [4.822, 3.277, 6.729], [7.117, 3.914, 8.839], [0.232, 0.739, 13.825], [1.555, 5.878, 6.174], [7.53, 5.258, 11.751], [3.652, 4.265, 8.858], [3.831, 10.454, 5.298], [1.917, 5.953, 7.756], [3.85, 1.557, 8.508], [6.113, 4.17, 6.257], [4.625, 8.127, 10.287], [8.878, 9.086, 9.885], [7.58, 9.285, 17.153], [9.184, 0.294, 15.641], [1.891, 1.73, 6.151], [5.171, 9.845, 7.436], [1.852, 3.871, 10.569], [8.015, 0.734, 6.967], [0.844, 2.901, 6.655], [7.624, 10.575, 16.114], [9.223, 9.119, 5.8], [2.683, 10.059, 7.583], [0.941, 3.118, 8.269], [10.494, 8.816, 9.516], [7.704, 8.155, 9.21], [2.395, 0.167, 6.096], [0.266, 7.276, 10.069], [7.287, 3.562, 15.342], [8.362, 2.306, 6.788], [0.964, 9.771, 10.288], [4.749, 7.971, 5.379], [0.517, 7.113, 5.917], [4.431, 6.442, 5.764], [6.235, 8.123, 9.947], [0.293, 8.938, 7.916], [-0.038, 2.136, 10.586], [5.069, 9.499, 5.837], [7.527, 5.723, 16.697], [8.562, 3.958, 16.793], [5.901, 8.926, 18.285], [3.447, 9.017, 20.546], [4.564, 7.269, 20.834], [5.929, 0.266, 22.307], [4.672, 7.284, 18.639], [3.445, 5.522, 20.546], [4.562, 0.268, 20.832], [10.042, 5.48, 16.568], [2.059, 3.826, 18.48], [7.228, 9.011, 21.935], [3.447, 2.02, 20.544], [9.944, 2.871, 15.493], [8.697, 5.515, 20.546], [5.973, 2.012, 20.348], [8.372, 0.262, 22.357], [1.66, 9.048, 13.079], [8.67, 7.4, 17.066], [1.979, 9.016, 21.939], [0.854, 5.557, 18.199], [3.123, 3.77, 22.358], [3.903, 7.415, 14.68], [4.755, 3.805, 18.676], [8.372, 3.76, 22.356], [4.562, 3.77, 20.832], [8.376, 7.264, 22.363], [7.224, 2.011, 21.933], [5.98, 2.102, 18.246], [5.181, 0.272, 18.76], [10.247, 8.668, 16.8], [1.976, 2.018, 21.934], [3.491, 7.301, 16.749], [0.68, 3.768, 22.308], [8.698, 9.011, 20.546], [1.024, 9.214, 18.206], [4.58, 9.081, 16.747], [9.816, 7.263, 20.838], [9.812, 3.763, 20.833], [0.727, 9.007, 20.355], [7.227, 5.512, 21.935], [10.236, 0.338, 18.677], [6.123, 5.558, 18.205], [3.128, 7.27, 22.365], [0.921, 2.018, 18.266], [9.948, 7.07, 18.724], [2.0, 2.131, 16.55], [7.237, 3.777, 18.308], [5.975, 9.01, 20.351], [5.935, 7.264, 22.308], [2.787, 7.422, 13.076], [10.008, 3.627, 18.488], [5.93, 3.766, 22.306], [1.976, 5.518, 21.938], [2.003, 7.351, 18.168], [0.723, 2.012, 20.35], [1.08, 6.828, 14.273], [3.27, 0.421, 16.352], [5.974, 5.513, 20.35], [6.642, 10.234, 14.922], [0.724, 5.512, 20.352], [7.613, 4.003, 12.75], [2.162, 5.445, 16.508], [3.122, 0.269, 22.357], [8.696, 2.011, 20.542], [2.291, 0.312, 18.252], [0.685, 7.263, 22.314], [0.681, 0.268, 22.308], [7.184, 7.304, 18.526], [3.466, 3.779, 16.972], [7.405, 1.375, 17.074], [9.812, 0.262, 20.833], [4.671, 5.575, 16.773], [6.302, 8.052, 13.893], [2.694, 5.495, 12.536], [0.14, 8.909, 14.672], [3.418, 3.699, 14.861], [0.97, 4.77, 14.755], [2.064, 9.248, 16.161], [3.409, 2.841, 12.396], [8.648, 7.851, 14.981], [1.552, 0.828, 11.789], [9.023, 5.97, 11.658]]}, "run_times": ["melt and quench of 2 cells with the learned potential PET-MAD, 64 runs (155 atoms): 1,849 to 4,348 s each on 4 vCPUs (AMD EPYC, Intel Xeon).", "r²SCAN relaxation, 128 runs (155 atoms): 403 to 8,822 s each on 16 vCPUs (AMD EPYC, Intel Xeon).", "HSE06 single point, 4 runs (155 atoms): 722 to 1,228 s each on 16 vCPUs (AMD EPYC, Intel Xeon)."]}